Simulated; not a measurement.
{"material": "amorphous SiO₂/largely crystalline HfO₂ with an oxide layer of 75% Mg and 25% B", "family": "dipole layers between amorphous silica and largely crystalline hafnia", "design": {"dopant": "Mg", "codopant": "B", "share": 25}, "added_cations_1e14_per_cm2": {"B": 1.81, "Mg": 5.44}, "method": "Learned potentials made this structure. NEP89 quenched the two films, and PET-MAD relaxed them, and then, with every mass set to 25 u, melted the middle of the stack at 5000 K, held it at 3200 K for 4.5 ps, cooled it to 1400 K in 9 ps and then to 100 K, and relaxed it. r²SCAN at 500 eV (PAW, Γ point, dipole correction) then relaxed it for up to 12 steps, towards 0.12 eV/Å. Atoms tagged 0 stayed where the potentials put them, and those tagged 2 moved as one body. The undoped stacks' and crystalline oxides' values were calculated beforehand in the DFT code, with the same PAW files. A threshold shift is the vacuum step of a blank, which is the same stack with a layer of HfO₂, less this stack's.", "check_against_measurements": "This method missed its check: for six elements, differences between mean shifts were 0.32 V off, where 0.25 was allowed and predicting no change gives 0.44. That supports a large change's direction, and not its size. The other quantities are unchecked.", "limits": "There is no silicon channel, gate metal or fixed charge, and the layer was put at the interface by hand. The potentials have no explicit long-range electrostatics. PET-MAD's energies favour large dipoles more than r²SCAN's do, so it probably exaggerates differences between layers. The slab's free faces can set its gap. The melt's height is fixed by an assumed volume for each oxide, which the added thickness mostly repeats.", "note": "This is one small glass. Its step scatters from glass to glass by 0.6 to 1.2 V, depending on the layer, so only the mean of many is a prediction. A state's shares are as the DFT code divides it among the atoms, and another division would give other shares.", "zero_of_the_shifts": "The blank only adds HfO₂ to HfO₂, which should shift nothing, yet its vacuum step lies 0.26 ± 0.05 V from that of the stack with no layer, for an unknown cause. So the zero of these shifts is unsure by about that much, and those from the blank were mostly more negative than the measured ones. This layer's mean shift is negative from the blank and positive from the stack with no layer, so the calculation doesn't show which way it moves a threshold.", "threshold_shift_of_all_cells_V": {"mean": -0.248, "standard_error": 0.075, "cells": 127, "mean_from_the_stack_with_no_layer": 0.017}, "r2SCAN": {"vacuum_step_hafnia_less_silica_eV": -1.055, "slab_gap_eV": 4.276, "highest_filled_state_shares": {"Si": 0.0, "O": 0.95, "Hf": 0.04, "B": 0.0, "Mg": 0.01}, "lowest_empty_state_shares": {"Si": 0.02, "O": 0.46, "Hf": 0.45, "B": 0.01, "Mg": 0.07}, "threshold_shift_V": -0.489, "largest_force_left_eV_per_angstrom": 0.081, "dopants": {"B": {"effective_coordination_number": 2.99, "oxygen_bond_angstrom": 1.384, "share_of_its_oxygens_on_Si": 0.0, "share_of_its_oxygens_on_Hf": 0.83}, "Mg": {"effective_coordination_number": 4.38, "oxygen_bond_angstrom": 2.052, "share_of_its_oxygens_on_Si": 0.26, "share_of_its_oxygens_on_Hf": 0.83}}, "Si_O_Si_bridges": 44, "oxygens_on_one_Si": 8, "O_O_bonds": 0}, "structure_from_the_learned_potentials": {"cell_angstrom": [10.5, 10.5, 28.0], "elements": "Si O Si Si Si O O O O Si O O Si O O O O O Si O O Si O O Si Si O Si O Si O O O O Si O O Si O Si O O O Si Si O Si Si Si O Si O O O Si O O O O O O O O Si O O O O O Si O O Hf O Hf O O O O O O Hf O O O Hf Hf O Hf O O Hf Hf Hf O O Hf O Hf O O Hf Hf Hf O Hf O O O Hf O O Hf Hf Hf O O O O O O Hf O O Hf O O O O O O O O O O Hf O O Hf Hf O O O O O O O B O Mg Mg Mg B O O O O Mg Mg Mg O", "tags": "00001001110001000001110011011001110110111000011011000011100110111100100022121212221221212222211121112112212222112212212112211122222111111211111111111111111111111", "positions_angstrom": [[8.664, 9.329, 6.237], [10.185, 8.838, 6.176], [7.684, 6.596, 6.09], [7.259, 2.282, 8.516], [7.874, 8.631, 11.58], [2.057, 10.131, 6.158], [5.978, 1.662, 7.722], [2.511, 4.601, 11.683], [4.233, 5.894, 13.191], [2.784, 2.371, 9.047], [9.453, 3.037, 5.243], [3.985, 9.291, 7.633], [4.941, 5.082, 6.263], [10.178, 1.02, 10.821], [10.035, 4.465, 7.492], [1.264, 8.725, 8.222], [8.048, 9.364, 7.757], [1.68, 3.224, 8.289], [7.469, 8.053, 8.556], [3.676, 8.441, 12.271], [3.224, 7.712, 9.532], [1.232, 0.752, 11.056], [6.226, 5.941, 5.747], [8.746, 0.332, 5.626], [5.22, 4.345, 9.237], [4.105, 4.701, 12.123], [8.416, 2.32, 7.4], [8.534, 1.182, 11.152], [4.15, 3.139, 9.279], [5.539, 1.998, 6.176], [4.389, 0.881, 5.906], [0.046, 5.646, 12.262], [0.711, 7.518, 10.532], [7.788, 1.379, 9.724], [3.386, 0.126, 6.947], [2.236, 1.906, 10.508], [0.501, 4.699, 9.968], [2.026, 5.938, 6.11], [8.186, 10.19, 11.681], [4.983, 9.291, 11.872], [6.723, 3.729, 9.081], [6.88, 1.986, 5.254], [7.811, 8.13, 5.489], [4.512, 8.522, 8.934], [0.859, 4.606, 8.406], [3.772, 1.608, 15.058], [0.598, 2.103, 13.439], [1.22, 8.806, 6.6], [0.903, 4.501, 11.522], [4.978, 4.989, 10.736], [9.922, 4.499, 5.863], [8.8, 5.603, 5.468], [1.813, 5.718, 7.711], [5.887, 7.891, 8.416], [0.086, 7.24, 11.999], [0.327, 3.185, 12.272], [6.382, 8.441, 12.186], [4.932, 5.23, 7.867], [3.539, 5.602, 5.645], [1.776, 9.841, 10.535], [8.102, 2.274, 12.193], [0.9, 5.006, 5.347], [4.945, 9.492, 10.226], [1.764, 8.43, 9.71], [7.947, 8.063, 10.066], [9.104, 7.818, 12.28], [4.967, 3.49, 5.952], [1.839, 7.519, 5.857], [1.074, 7.731, 13.19], [8.409, 1.913, 5.829], [7.998, 6.759, 7.704], [3.024, 1.074, 8.191], [6.352, 5.332, 21.231], [7.464, 3.582, 20.941], [2.425, 2.22, 16.548], [10.185, 0.08, 20.743], [6.501, 1.564, 15.381], [7.794, 1.833, 22.755], [4.921, 0.108, 12.846], [4.985, 1.83, 22.707], [10.184, 3.575, 20.739], [3.688, 0.079, 22.33], [4.475, 3.343, 13.0], [2.216, 0.079, 20.938], [7.465, 0.084, 20.941], [5.206, 3.289, 15.129], [1.1, 1.829, 21.22], [6.229, 8.429, 18.89], [1.102, 8.829, 21.222], [2.544, 8.83, 22.752], [2.543, 1.832, 22.746], [8.94, 3.579, 22.328], [1.102, 5.328, 21.221], [10.22, 3.685, 18.626], [8.939, 2.049, 18.82], [6.907, 4.24, 14.664], [6.353, 8.834, 21.229], [4.181, 8.53, 15.123], [2.389, 5.692, 17.129], [9.803, 1.344, 14.072], [4.936, 0.082, 20.747], [10.106, 7.103, 18.694], [10.104, 10.321, 15.461], [8.939, 0.082, 22.33], [7.796, 5.33, 22.757], [3.123, 7.384, 13.834], [10.238, 1.83, 22.699], [4.986, 5.331, 22.705], [2.214, 7.079, 20.939], [6.35, 1.833, 21.23], [2.031, 6.164, 15.107], [3.688, 7.477, 17.25], [3.688, 7.078, 22.331], [3.686, 3.579, 22.33], [7.568, 1.896, 17.345], [10.183, 7.078, 20.739], [4.986, 8.829, 22.702], [3.657, 2.017, 18.079], [2.543, 5.329, 22.751], [6.837, 6.878, 17.112], [8.875, 3.228, 16.414], [8.942, 7.08, 22.33], [7.796, 8.836, 22.756], [8.503, 8.136, 18.258], [4.923, 3.718, 18.636], [8.835, 0.247, 17.045], [4.935, 7.08, 20.746], [10.238, 5.328, 22.696], [4.935, 3.58, 20.747], [2.215, 3.581, 20.934], [10.238, 8.825, 22.698], [6.139, 5.214, 19.197], [8.994, 5.27, 18.125], [0.558, 8.962, 19.046], [0.941, 1.925, 19.146], [0.168, 7.385, 15.146], [4.497, 9.808, 17.013], [7.464, 7.083, 20.946], [10.295, 0.365, 18.604], [7.769, 5.188, 16.409], [1.162, 9.142, 15.37], [6.184, 1.772, 18.901], [0.734, 6.953, 17.069], [3.61, 5.224, 18.618], [1.302, 2.851, 14.664], [1.598, 0.975, 12.703], [1.163, 3.877, 17.078], [7.181, 7.846, 18.078], [3.685, 4.061, 16.223], [10.491, 4.087, 15.503], [5.013, 10.499, 15.06], [3.619, 1.546, 13.003], [4.088, 8.587, 16.536], [6.264, 3.656, 17.033], [9.147, 8.662, 15.106], [9.405, 5.698, 15.312], [0.884, 5.385, 19.139], [7.89, 2.474, 14.058], [4.956, 6.822, 18.752], [4.697, 0.366, 18.694], [0.898, 0.849, 16.842]]}, "structure_after_r2SCAN": {"cell_angstrom": [10.5, 10.5, 28.0], "elements": "Si O Si Si Si O O O O Si O O Si O O O O O Si O O Si O O Si Si O Si O Si O O O O Si O O Si O Si O O O Si Si O Si Si Si O Si O O O Si O O O O O O O O Si O O O O O Si O O Hf O Hf O O O O O O Hf O O O Hf Hf O Hf O O Hf Hf Hf O O Hf O Hf O O Hf Hf Hf O Hf O O O Hf O O Hf Hf Hf O O O O O O Hf O O Hf O O O O O O O O O O Hf O O Hf Hf O O O O O O O B O Mg Mg Mg B O O O O Mg Mg Mg O", "tags": "00001001110001000001110011011001110110111000011011000011100110111100100022121212221221212222211121112112212222112212212112211122222111111211111111111111111111111", "positions_angstrom": [[8.664, 9.329, 6.237], [10.185, 8.838, 6.176], [7.684, 6.596, 6.09], [7.259, 2.282, 8.516], [7.912, 8.667, 11.562], [2.057, 10.131, 6.158], [5.978, 1.662, 7.722], [2.555, 4.702, 11.607], [4.27, 6.065, 13.079], [2.812, 2.387, 9.03], [9.453, 3.037, 5.243], [3.985, 9.291, 7.633], [4.941, 5.082, 6.263], [10.242, 1.036, 10.779], [10.035, 4.465, 7.492], [1.264, 8.725, 8.222], [8.048, 9.364, 7.757], [1.68, 3.224, 8.289], [7.469, 8.053, 8.556], [3.706, 8.6, 12.196], [3.237, 7.704, 9.537], [1.292, 0.748, 11.027], [6.226, 5.941, 5.747], [8.746, 0.332, 5.626], [5.243, 4.364, 9.222], [4.145, 4.842, 12.055], [8.416, 2.32, 7.4], [8.602, 1.212, 11.131], [4.173, 3.156, 9.275], [5.539, 1.998, 6.176], [4.389, 0.881, 5.906], [0.054, 5.651, 12.239], [0.681, 7.49, 10.441], [7.811, 1.385, 9.718], [3.386, 0.126, 6.947], [2.297, 1.905, 10.489], [0.493, 4.73, 9.949], [2.026, 5.938, 6.11], [8.269, 10.216, 11.666], [5.044, 9.395, 11.804], [6.738, 3.735, 9.064], [6.88, 1.986, 5.254], [7.811, 8.13, 5.489], [4.512, 8.522, 8.934], [0.859, 4.606, 8.406], [3.939, 1.738, 14.936], [0.754, 2.154, 13.353], [1.22, 8.806, 6.6], [0.953, 4.552, 11.48], [5.018, 5.085, 10.671], [9.922, 4.499, 5.863], [8.8, 5.603, 5.468], [1.813, 5.718, 7.711], [5.887, 7.891, 8.416], [0.091, 7.236, 11.921], [0.429, 3.202, 12.184], [6.41, 8.514, 12.149], [4.932, 5.23, 7.867], [3.539, 5.602, 5.645], [1.793, 9.823, 10.518], [8.212, 2.331, 12.159], [0.9, 5.006, 5.347], [4.979, 9.548, 10.159], [1.772, 8.418, 9.697], [7.971, 8.08, 10.056], [9.126, 7.825, 12.26], [4.967, 3.49, 5.952], [1.839, 7.519, 5.857], [1.15, 7.749, 13.024], [8.409, 1.913, 5.829], [7.998, 6.759, 7.704], [3.024, 1.074, 8.191], [6.638, 5.539, 21.015], [7.75, 3.789, 20.724], [2.652, 2.371, 16.44], [10.471, 0.287, 20.527], [6.657, 1.722, 15.234], [8.081, 2.04, 22.538], [5.036, 0.242, 12.723], [5.272, 2.036, 22.49], [10.47, 3.782, 20.522], [3.974, 0.286, 22.113], [4.549, 3.484, 12.902], [2.502, 0.286, 20.721], [7.752, 0.291, 20.725], [5.374, 3.437, 14.963], [1.386, 2.036, 21.004], [6.452, 8.645, 18.665], [1.388, 9.036, 21.006], [2.83, 9.037, 22.536], [2.829, 2.039, 22.529], [9.226, 3.786, 22.111], [1.388, 5.535, 21.004], [10.486, 3.896, 18.461], [9.208, 2.307, 18.53], [6.989, 4.478, 14.463], [6.639, 9.04, 21.013], [4.379, 8.669, 14.975], [2.563, 5.866, 17.016], [9.968, 1.387, 13.958], [5.222, 0.289, 20.53], [10.302, 7.316, 18.493], [10.411, 10.417, 15.307], [9.225, 0.289, 22.113], [8.082, 5.537, 22.54], [3.183, 7.572, 13.767], [10.524, 2.037, 22.483], [5.272, 5.538, 22.489], [2.5, 7.286, 20.722], [6.636, 2.039, 21.014], [2.152, 6.224, 14.977], [3.857, 7.645, 17.09], [3.974, 7.285, 22.114], [3.972, 3.786, 22.113], [7.806, 2.057, 17.098], [10.469, 7.285, 20.523], [5.272, 9.036, 22.486], [3.926, 2.179, 17.93], [2.829, 5.536, 22.535], [7.008, 7.081, 16.877], [8.989, 3.343, 15.939], [9.228, 7.287, 22.114], [8.082, 9.043, 22.54], [8.704, 8.299, 18.019], [5.174, 3.91, 18.433], [9.104, 0.421, 16.869], [5.221, 7.287, 20.53], [10.524, 5.534, 22.479], [5.221, 3.787, 20.531], [2.501, 3.788, 20.718], [10.524, 9.032, 22.482], [6.41, 5.413, 18.97], [9.24, 5.397, 17.845], [0.778, 9.15, 18.824], [1.214, 2.132, 18.914], [0.299, 7.477, 14.979], [4.689, 9.966, 16.855], [7.75, 7.29, 20.73], [10.549, 0.566, 18.394], [7.913, 5.359, 16.18], [1.445, 9.202, 15.056], [6.472, 1.946, 18.699], [0.918, 7.161, 16.886], [3.859, 5.406, 18.446], [1.5, 2.937, 14.524], [1.716, 0.987, 12.654], [1.353, 4.031, 16.886], [7.376, 8.044, 17.835], [3.894, 4.201, 16.106], [10.721, 4.274, 15.284], [5.188, 10.645, 14.905], [3.729, 1.666, 12.899], [4.276, 8.752, 16.377], [6.505, 3.824, 16.846], [9.358, 8.808, 15.062], [9.557, 5.842, 15.098], [1.158, 5.613, 18.909], [8.123, 2.7, 14.016], [5.197, 7.005, 18.54], [4.982, 0.535, 18.5], [1.196, 0.904, 16.668]]}, "run_times": ["melt and quench of 2 cells with the learned potential PET-MAD, 64 runs (161 atoms): 2,740 to 5,607 s each on 4 vCPUs (AMD EPYC, Intel Xeon).", "r²SCAN relaxation, 128 runs (161 atoms): 110 to 922 s each on 16 vCPUs (AMD EPYC, Intel Xeon).", "HSE06 single point, 4 runs (161 atoms): 529 to 701 s each on 16 vCPUs (AMD EPYC, Intel Xeon)."]}